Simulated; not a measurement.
{"what": "The passage of one Cr atom through monolayer 1H-MoS₂ with one S vacancy in the upper face.", "series": ["Metals through monolayer 1H-MoS₂ with one S vacancy in the upper face (the metal changes)", "Cr through monolayer 1H-MoS₂ with one S vacancy in the upper face, under biaxial tension (the strain changes)", "Cr through openings in monolayer 1H-MoS₂ (the opening changes)", "Cr through sheets with one chalcogen vacancy in the upper face (the sheet changes)"], "method": "Plane-wave PAW DFT in our DFT code, with a smooth cutoff about 480 eV, Gaussian smearing of 0.01 eV, a dipole correction and a search for lower electronic states at each minimum and top. Structures, and every value that names no other method, are from r²SCAN+rVV10 on Γ alone, at its own lattice constant. The values of HSE06+rVV10, rev-vdW-DF2, RPBE are single points at those structures, and not their own minima or saddles. HSE06's rVV10 has our DFT code's own fitted damping. RPBE has no dispersion. Each value under energies includes the change that r²SCAN+rVV10 gave on a Γ-centred 3×3 k-mesh. The periodic cell is neutral, with one guest, and the sheet free-standing, with no substrate, metal film or field. Energies are static, with no zero-point or thermal terms, and with collinear spin and no spin–orbit coupling.", "search": "The learned potential PET-MAD-S 1.6 proposed the structures: it dropped the atom on up to ten spots of each face (or of one, where they're alike) and put it at 16 random places in the sheet, all within 2.4 Å of the defect's middle, and relaxed 14 ways through, of which 3 had their minima relaxed in DFT. The minima and tops given here were then relaxed in r²SCAN+rVV10, with every atom free and the cell fixed, the tops by a climbing elastic band. The atom was also dropped into the widest channel in r²SCAN+rVV10 itself. The path is the lowest over all those hops, which may be joined through copies by symmetry. Hops that looked far lower than the highest weren't climbed. No path was tried on which the atom stays behind in place of one of the sheet's, so a lower route may exist.", "lab_check": "The barriers are unchecked, as we found no measured one for a metal's passage through a known opening. Against related measurements, mostly on supported sheets or bulk crystals, r²SCAN+rVV10 missed two of our marks. Taking a top under the free atom's energy plus 0.3 eV as passable, it gave 4 of 5 reported outcomes (3 of them inferred with DFT's help), but not the only one that was blocked, Au at bilayer silica. For K on graphene it gave a binding 46% (0.46 eV) stronger, and a height just over 7% lower, than those on graphite, against marks of 25% and 7%. It met our marks on 6 bond lengths in graphene's holes (1.2% off on average; 4 are EXAFS fits of N-doped carbon powders) and on adatoms' sites and magnetism (5 of 6 right, but not Co's site).", "known_errors": "The search can miss a lower path or minimum. A second one, with other random starts and twice the effort, moved 5 of 58 random cases' barriers by over 0.1 eV: one down by 0.4 eV (53%), and four up by 8 to 14%. Another learned potential led DFT to a barrier over 0.1 eV lower in 2 of 27 (by 4 to 5%), and to such a deeper minimum in 1 of 28 (by 7% of its binding). Cells about twice as large moved 10 barriers by 0.05 eV on average (1.5% of their mean, but 45% of the smallest), and their binding energies by up to 7%, though the cases that depend most on the k-mesh weren't among them. In 4 cases VASP, on the same structures, differed by up to 0.02 eV in the barrier (at most 8%) and up to 0.13 eV in the binding energy (29% of that one).", "definitions": "A minimum counts if the guest has pulled none of the sheet's atoms from its place and lies within 3.2 Å of the defect's axis, or else only where no other was found. A landing is the lowest such one that an atom dropped from that side relaxed into, which can lie within the sheet, or at which the proposed paths stopped at over 2.1 Å from the middle on that side, if the way from there has the same top. A barrier is the path's top over that landing, so it leaves out the energy to get away again afterwards. The binding energy is the free atom's and the empty sheet's, less that of the deepest minimum that counts, which needn't lie on the path. A height is over the sheet's middle plane, as that lies about the atom. The solid metal is antiferromagnetic bcc Cr.", "empty_sheet": {"cell": "Mo27S53", "unstrained_lattice_constant_A": 3.172, "faces_are_alike": false, "widest_straight_channel_radius_to_the_nuclei_A": 1.76, "cell_moment_muB": {"r²SCAN+rVV10": 0.0, "HSE06+rVV10": 0.0, "rev-vdW-DF2": 0.0, "RPBE": 0.0}, "highest_filled_and_lowest_empty_level_from_the_upper_vacuum_eV": {"r²SCAN+rVV10": [-6.08, -4.83], "HSE06+rVV10": [-6.37, -4.65]}, "about": "This is the lowest form that was found from starts near the plain cut. One whose atoms have hopped to other sites could be lower.", "largest_move_as_the_opening_relaxed_A": 0.1}, "free_atom_moment_muB": {"r²SCAN+rVV10": 6.0, "HSE06+rVV10": 6.0, "rev-vdW-DF2": 6.0, "RPBE": 6.0}, "outcome": "In r²SCAN+rVV10 the cell's moment is 4 μB at the upper landing and 0 at the top, so the barrier assumes that the spin changes freely on the way.", "energies": {"barrier_from_above_eV": {"r²SCAN+rVV10": 3.78, "HSE06+rVV10": 4.47, "rev-vdW-DF2": 2.93, "RPBE": 3.42}, "barrier_from_below_eV": {"r²SCAN+rVV10": 2.78, "HSE06+rVV10": 3.45, "rev-vdW-DF2": 1.83, "RPBE": 2.37}, "binding_energy_eV": {"r²SCAN+rVV10": 2.93, "HSE06+rVV10": 3.01, "rev-vdW-DF2": 2.92, "RPBE": 2.32}, "top_over_the_free_atom_eV": {"r²SCAN+rVV10": 0.85, "HSE06+rVV10": 1.45, "rev-vdW-DF2": 0.01, "RPBE": 1.1}, "deepest_minimum_over_the_solid_metal_eV": {"r²SCAN+rVV10": 0.82}, "top_over_the_solid_metal_eV": {"r²SCAN+rVV10": 4.6}, "deepest_minimum_over_an_adatom_on_the_perfect_sheet_eV": {"r²SCAN+rVV10": -1.56, "HSE06+rVV10": -1.8, "rev-vdW-DF2": -1.54, "RPBE": -1.49}, "top_over_an_adatom_on_the_perfect_sheet_eV": {"r²SCAN+rVV10": 2.23, "HSE06+rVV10": 2.67, "rev-vdW-DF2": 1.39, "RPBE": 1.93}}, "agreement": {"barrier_from_above": "The 4 functionals span 1.54 eV (41% of r²SCAN+rVV10's value), and agree on the sign.", "binding_energy": "The 4 functionals span 0.69 eV (24% of r²SCAN+rVV10's value), and agree on the sign.", "top_over_the_free_atom": "The 4 functionals span 1.44 eV (169% of r²SCAN+rVV10's value), and agree on the sign."}, "rates": {"about": "log₁₀ of the passages a second of an atom at the upper landing, by Arrhenius's law with an assumed, and not calculated, attempt frequency of 10¹³ per second. It leaves out getting away on the far side, and the atom's leaving by easier ways.", "at_100_C": {"r²SCAN+rVV10": -38.1, "HSE06+rVV10": -47.4, "rev-vdW-DF2": -26.6, "RPBE": -33.2, "spread_in_decades": 20.8}, "at_400_C": {"r²SCAN+rVV10": -15.3, "HSE06+rVV10": -20.5, "rev-vdW-DF2": -8.9, "RPBE": -12.6, "spread_in_decades": 11.5}}, "landing_from_above": {"height_A": 2.08, "nearest_neighbours_A": {"Mo": [2.71, 2.73, 2.94]}, "guest_hirshfeld_moment_muB": 4.12, "guest_bader_charge_e": 0.74, "largest_move_of_a_sheet_atom_A": 0.11, "cell_moment_muB": {"r²SCAN+rVV10": 4.0, "HSE06+rVV10": 4.0, "rev-vdW-DF2": 4.0, "RPBE": 4.0}, "highest_filled_and_lowest_empty_level_from_the_upper_vacuum_eV": {"r²SCAN+rVV10": [-5.37, -4.79], "HSE06+rVV10": [-5.72, -4.59]}}, "landing_from_below": {"height_A": -2.94, "nearest_neighbours_A": {"S": [2.37, 2.37, 2.38], "Mo": [2.9]}, "guest_hirshfeld_moment_muB": 4.27, "guest_bader_charge_e": 0.95, "largest_move_of_a_sheet_atom_A": 0.14, "cell_moment_muB": {"r²SCAN+rVV10": 4.0, "HSE06+rVV10": 4.0, "rev-vdW-DF2": 4.0, "RPBE": 4.0}, "highest_filled_and_lowest_empty_level_from_the_upper_vacuum_eV": {"r²SCAN+rVV10": [-5.33, -4.73], "HSE06+rVV10": [-5.81, -4.51]}}, "top_of_the_path": {"height_A": -0.22, "nearest_neighbours_A": {"Mo": [2.25, 2.27, 2.28], "S": [2.28, 2.29, 2.33, 2.33, 2.36]}, "guest_hirshfeld_moment_muB": 0.56, "guest_bader_charge_e": 0.85, "sheet_bonds_opened": ["Mo–S from 2.39 to 3.01 Å"], "largest_move_of_a_sheet_atom_A": 0.52, "cell_moment_muB": {"r²SCAN+rVV10": 0.0, "HSE06+rVV10": 0.0, "rev-vdW-DF2": 0.0, "RPBE": 0.0}, "highest_filled_and_lowest_empty_level_from_the_upper_vacuum_eV": {"r²SCAN+rVV10": [-5.45, -4.9], "HSE06+rVV10": [-5.82, -4.73]}, "energy_of_bending_the_sheet_alone_eV": 4.5}, "path": {"about": "From above to below, in r²SCAN+rVV10, without the finer mesh. Energies count from the landing from above, and the images' include the smearing's entropy.", "steps": [{"minimum_eV": 0.0, "height_A": 2.08, "nearest_neighbours_A": {"Mo": [2.71, 2.73, 2.94]}}, {"hop": "climbed", "top_eV": 3.37, "images_height_A": [2.08, 1.84, 1.35, 0.85, 0.47, 0.1], "images_eV": [0.0, 0.32, 1.49, 2.39, 3.37, 3.04], "images_cell_moment_muB": [4.0, 4.0, 4.0, 0.0, 0.0, 0.0]}, {"minimum_eV": 3.04, "height_A": 0.1, "nearest_neighbours_A": {"Mo": [2.22, 2.22, 2.31], "S": [2.29, 2.33, 2.33, 2.48, 2.48]}}, {"hop": "climbed", "top_eV": 3.75, "images_height_A": [0.1, 0.01, -0.22, -0.33, -0.61, -0.89, -0.99, -0.91], "images_eV": [3.04, 3.19, 3.75, 3.51, 3.73, 3.54, 3.24, 2.94], "images_cell_moment_muB": [0.0, 0.0, 0.0, 0.0, 0.0, 0.0, 2.0, 2.0], "its_dips_relaxed": [{"minimum_eV": 3.04, "height_A": 0.1, "nearest_neighbours_A": {"Mo": [2.22, 2.22, 2.31], "S": [2.29, 2.33, 2.33, 2.48, 2.48]}}]}, {"minimum_eV": 2.94, "height_A": -0.91, "nearest_neighbours_A": {"S": [2.15, 2.25, 2.28, 2.28], "Mo": [2.28, 2.79, 2.87]}}, {"hop": "climbed", "top_eV": 3.33, "images_height_A": [-0.91, -1.68, -2.64, -1.98, -1.62, -1.26, -0.45], "images_eV": [2.94, 2.95, 1.58, 2.86, 3.33, 2.59, 2.13], "images_cell_moment_muB": [2.0, 2.0, 4.0, 4.0, 2.0, 0.0, 0.0], "its_dips_relaxed": [{"minimum_eV": 1.01, "height_A": -2.94, "nearest_neighbours_A": {"S": [2.37, 2.37, 2.38], "Mo": [2.9]}}]}, {"minimum_eV": 2.13, "height_A": -0.45, "nearest_neighbours_A": {"S": [2.23, 2.23, 2.27, 2.37], "Mo": [2.32, 3.08]}}, {"hop": "climbed", "top_eV": 2.72, "images_height_A": [-0.45, -0.91, -1.19, -1.43, -1.57], "images_eV": [2.13, 2.36, 2.72, 2.5, 2.12], "images_cell_moment_muB": [0.0, 0.0, 0.0, 0.0, 2.0]}, {"minimum_eV": 2.12, "height_A": -1.57, "nearest_neighbours_A": {"Mo": [2.16], "S": [2.17, 2.17, 2.31]}}, {"hop": "climbed", "top_eV": 2.45, "images_height_A": [-1.57, -1.83, -2.25, -2.63, -2.94], "images_eV": [2.12, 2.24, 2.45, 1.49, 1.01], "images_cell_moment_muB": [2.0, 2.0, 2.0, 4.0, 4.0]}, {"minimum_eV": 1.01, "height_A": -2.94, "nearest_neighbours_A": {"S": [2.37, 2.37, 2.38], "Mo": [2.9]}}], "crosses_this_far_from_the_axis_A": 1.7, "higher_paths_tops_eV": [4.52, 4.52]}, "structures": {"about": "Cartesian positions in Å, from r²SCAN+rVV10, of the guest and of 24 of the sheet's atoms about its way.", "cell": [[14.276, 8.242, 0.0], [-14.276, 8.242, 0.0], [0.0, 0.0, 17.0]], "empty": ["Mo 3.14 -1.81 -0.03", "Mo 1.53 0.89 -0.08", "S 3.08 0.00 1.52", "S 3.16 0.02 -1.60", "Mo -1.53 0.89 -0.08", "S 0.00 0.00 -1.65", "S -1.54 2.67 1.52", "S -1.60 2.73 -1.60", "Mo 0.00 3.63 -0.03", "S 1.54 2.66 1.52", "S 1.60 2.73 -1.60", "Mo -1.58 -4.56 0.00", "Mo -3.14 -1.81 -0.03", "S -1.54 -2.66 1.52", "S -1.56 -2.75 -1.60", "Mo 1.58 -4.56 0.00", "Mo 0.00 -1.77 -0.08", "S 1.54 -2.66 1.52", "S 1.56 -2.75 -1.60", "S -4.72 -2.73 1.55", "S -4.76 -2.75 -1.55", "Mo -4.74 0.92 0.00", "S -3.08 0.00 1.52", "S -3.16 0.02 -1.60"], "landing_from_above": ["Cr -0.32 -0.15 1.98", "Mo 3.16 -1.83 -0.04", "Mo 1.53 0.88 -0.06", "S 3.07 -0.02 1.53", "S 3.17 0.01 -1.59", "Mo -1.58 0.95 -0.15", "S 0.00 0.00 -1.66", "S -1.55 2.69 1.51", "S -1.60 2.81 -1.64", "Mo -0.01 3.65 -0.04", "S 1.51 2.67 1.53", "S 1.60 2.73 -1.58", "Mo -1.58 -4.56 0.00", "Mo -3.15 -1.82 -0.04", "S -1.51 -2.65 1.51", "S -1.61 -2.77 -1.61", "Mo 1.59 -4.57 -0.01", "Mo 0.04 -1.84 -0.14", "S 1.56 -2.68 1.51", "S 1.63 -2.78 -1.63", "S -4.72 -2.73 1.56", "S -4.77 -2.76 -1.55", "Mo -4.74 0.92 0.00", "S -3.05 0.01 1.51", "S -3.21 -0.01 -1.62"], "landing_from_below": ["Cr 0.00 -1.88 -3.06", "Mo 3.18 -1.82 -0.05", "Mo 1.53 0.89 -0.08", "S 3.07 -0.01 1.52", "S 3.18 0.03 -1.59", "Mo -1.56 0.94 -0.12", "S -0.01 0.05 -1.68", "S -1.54 2.68 1.52", "S -1.61 2.78 -1.61", "Mo 0.00 3.64 -0.03", "S 1.52 2.66 1.53", "S 1.60 2.74 -1.59", "Mo -1.58 -4.58 -0.03", "Mo -3.17 -1.80 -0.04", "S -1.51 -2.65 1.45", "S -1.67 -2.79 -1.65", "Mo 1.59 -4.59 -0.03", "Mo 0.05 -1.83 -0.17", "S 1.55 -2.67 1.48", "S 1.68 -2.81 -1.66", "S -4.72 -2.72 1.56", "S -4.79 -2.75 -1.55", "Mo -4.75 0.92 0.00", "S -3.07 0.02 1.50", "S -3.20 0.02 -1.61"], "top_of_the_path": ["Cr -1.61 -0.98 -0.33", "Mo 3.30 -1.85 0.02", "Mo 1.64 0.86 -0.05", "S 3.14 -0.02 1.57", "S 3.24 -0.01 -1.56", "Mo -1.59 1.29 -0.18", "S 0.01 0.02 -1.60", "S -1.56 2.83 1.56", "S -1.57 2.99 -1.74", "Mo 0.01 3.71 -0.03", "S 1.54 2.66 1.54", "S 1.61 2.74 -1.56", "Mo -1.60 -4.58 -0.04", "Mo -3.57 -2.08 -0.13", "S -1.53 -2.59 1.35", "S -1.79 -2.81 -1.69", "Mo 1.64 -4.56 0.04", "Mo 0.46 -1.83 0.05", "S 1.79 -2.76 1.71", "S 1.73 -2.79 -1.60", "S -4.92 -2.84 1.61", "S -5.05 -2.90 -1.70", "Mo -4.76 0.91 -0.08", "S -3.02 -0.04 1.32", "S -3.22 -0.01 -1.71"]}, "run_times": ["relaxation with r²SCAN+rVV10 in our DFT code (3 atoms): 6 s on 8 vCPUs (AMD EPYC).", "starting structures, relaxed by the learned potential PET-MAD-S 1.6 (80 atoms): 50 s on 4 vCPUs (AMD EPYC).", "r²SCAN+rVV10 relaxations in our DFT code, with searches for lower electronic states, 35 runs (80 to 81 atoms): 90 to 1,229 s each on 16 vCPUs (AMD EPYC, Intel Xeon).", "a search for resting places and paths, by the learned potential PET-MAD-S 1.6 (81 atoms): 2,554 s on 8 vCPUs (AMD EPYC).", "r²SCAN+rVV10 climbing elastic band in our DFT code, with a search for lower electronic states at its top, 9 runs (81 atoms): 749 to 2,655 s each on 16 vCPUs (AMD EPYC, Intel Xeon).", "single points in our DFT code, with searches for lower electronic states, by r²SCAN+rVV10, rev-vdW-DF2, RPBE, 5 runs (1 to 81 atoms): 35 to 1,244 s each on 16 vCPUs (AMD EPYC, Intel Xeon).", "HSE06+rVV10 single point in our DFT code, started from r²SCAN+rVV10's, with searches for lower electronic states, 5 runs (1 to 81 atoms): 17 to 83 s each on one H200.", "single points in our DFT code, with searches for lower electronic states, by r²SCAN+rVV10 (80 atoms): 177 s on 16 vCPUs (AMD EPYC).", "r²SCAN+rVV10 relaxation of the solid metal in our DFT code (2 atoms): 10 s on 8 vCPUs (AMD EPYC)."]}